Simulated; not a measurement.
{"formula": "BaLa3In2", "space_group": "Pm", "property": "magnetic ground state among collinear orders", "method": {"name": "r²SCAN", "program": "dft", "known_error": "On metals with no moment on V to Ni or in an f shell in our tests, it told rightly whether a magnet has a net moment or is an antiferromagnet in 4 of 7, gave moments to 7 of 18 that have no magnetic order, and made weak magnets' moments several times too large. Its competing phases and elements may have used any of our builds. Put on one zero, their energies agreed within 0.13 meV per atom in nine of ten, but about one magnetic run in fifty ended in another state."}, "notes": ["The moments are spins alone, and a site's is that within a sphere whose radius is about 0.4 of its atom's shortest bond.", "A label such as La1 counts that element's sites, in the structure's order.", "The polarisation is averaged over about 0.1 eV.", "The crystal's relaxation began in space group Pmc2_1 with 12 atoms in the primitive cell, and didn't keep that symmetry."], "caution": "Some of these results are doubtful; see the notes after them.", "values": {"magnetic_order": "ferromagnetic", "kind_of_order_is_decided_in_this_method": false, "net_moment_μB_per_formula_unit": 0.97, "magnetisation_T": 0.054, "site_moments_μB": {"La1": 0.08, "La2": 0.13, "La5": 0.09, "La3": 0.09, "La4": 0.33, "La6": 0.35, "In2": -0.06, "In3": -0.03, "In4": -0.05}, "spin_polarisation_at_fermi_level_percent": 41, "list_of_orders": [{"order": "parallel spins", "energy_meV_per_magnetic_atom": 0}, {"order": "spins opposed in half of the La–La pairs at 3.72 Å and all at 10.10 Å (0.2 μB on La)", "energy_meV_per_magnetic_atom": 2.1}, {"order": "spins opposed in half of the La–La pairs at 3.72 Å and none at 10.10 Å (0.2 μB on La)", "energy_meV_per_magnetic_atom": 3.3}, {"order": "spins opposed in none of the La–La pairs at 3.72 Å and all at 10.10 Å (0.2 μB on La)", "energy_meV_per_magnetic_atom": 7.0}]}, "structure": {"cell": {"a": 7.307, "b": 5.712, "c": 10.061, "beta": 90.64}, "sites": [["Ba", "1a", 0, 0, 0], ["Ba", "1a", 0.498, 0, 0.07], ["La", "1a", 0.232, 0, 0.3725], ["La", "1a", 0.721, 0, 0.6993], ["La", "1b", 0.2738, 0.5, 0.8543], ["La", "1b", 0.5167, 0.5, 0.5062], ["La", "1b", 0.7866, 0.5, 0.201], ["La", "1b", 0.9809, 0.5, 0.5493], ["In", "1a", 0.2462, 0, 0.6918], ["In", "1a", 0.755, 0, 0.3756], ["In", "1b", 0.2528, 0.5, 0.2019], ["In", "1b", 0.7475, 0.5, 0.8608]], "relaxed_in": "r²SCAN", "starting_structure": "a calculated one from the Alexandria database"}, "ground_state": {"method": "r²SCAN", "program": "dft", "energy_above_hull_meV_per_atom": 33}, "notes_on_the_results": {"notes": ["By their coarse meshes of k-points, the list's energies can be several meV off.", "The magnetic order is undecided, since an order that lay near or below parallel spins in rougher runs has no final run on this structure. The values are for the lowest that has one. DFT often gives a metal weak moments that the real one lacks, so this one's may not be real.", "This is the lowest state found from 13 collinear starts. The list's distances and energies, per magnetic atom, are from rougher runs with fewer k-points, on the structure to which parallel spins first relaxed. With the two compared states relaxed and with the full k-points, the best other state (spins opposed in half of the pairs at 3.72 Å and none at 10.10 Å) lies 8.0 meV per magnetic atom higher. The list leaves out the state without moments, which lies at +11.0. The atoms that count as magnetic here are 1/3 of the La.", "Parallel spins gain 15.7 meV per magnetic atom by a distortion that changes the crystal's symmetry, to which an opposed order led.", "Another order, which lay 2.1 meV per magnetic atom above parallel spins in the rougher runs, has no final run on this state's structure. So their lead may be smaller."]}}